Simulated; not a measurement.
{"formula": "Rb2Sc2TiS6", "space_group": "C2/m", "property": "effective masses", "method": {"name": "r²SCAN+rVV10 without spin–orbit coupling or phonons, as the bare bands' conductivity masses, averaged over each edge's carriers at 300 K", "program": "The DFT code and BoltzTraP2 26.3.1", "known_error": "In our tests against HSE06 with spin–orbit coupling, r²SCAN's mean masses were 8% off for the electrons of 12 semiconductors and 13% off for the holes of nine, which were mostly too light."}, "notes": ["A carrier's mass is the harmonic mean over directions.", "The distance to the next band is the least at one k-point, among the states within 0.1 eV of the edge.", "Coordinates of k are in the reciprocal axes of the conventional cell.", "The remaining notes are on the crystal's structure and ground state.", "The gap in r²SCAN+rVV10 is typically 20 to 30% too narrow, by our tests."], "structure": {"cell": {"a": 6.378, "b": 11.01, "c": 8.037, "beta": 105.91}, "sites": [["Rb", "4g", 0, 0.17, 0], ["Sc", "4h", 0, 0.3329, 0.5], ["Ti", "2c", 0, 0, 0.5], ["S", "4i", 0.2578, 0, 0.3207], ["S", "8j", 0.2227, 0.1586, 0.6804]], "relaxed_in": "r²SCAN+rVV10", "starting_structure": "a calculated one from the Alexandria database"}, "values": {"electron_mass_mₑ": 1.5, "electron_masses_by_direction_mₑ": {"along b": 1.0, "at 5° from a": 1.3, "at 5° from the normal to the ab plane": 4.8}, "electron_density_of_states_mass_mₑ": 2.9, "effective_density_of_conduction_states_at_300_K_per_cm3": 1.2e+20, "conduction_bottom_at": "zone-boundary point k = (0, 1, 0)", "distance_to_the_next_conduction_band_eV": 0.09, "hole_mass_mₑ": 0.63, "hole_masses_by_direction_mₑ": {"along b": 0.41, "along a": 0.43, "normal to the ab plane": 26}, "hole_density_of_states_mass_mₑ": 1.7, "effective_density_of_valence_states_at_300_K_per_cm3": 5.3e+19, "valence_top_at": "Γ", "distance_to_the_next_valence_band_eV": 0.0}, "ground_state": {"method": "r²SCAN+rVV10", "program": "dft", "energy_above_hull_meV_per_atom": 9, "magnetic_order": "none"}, "run_times": {"this_property": ["r²SCAN+rVV10 single point with band energies, 6 runs (11 atoms, 36 k-points): from 7 s (bands at 177 k-points) to 17 s (bands at 320 k-points) on 16 vCPUs (Intel Xeon), summing to 61 s.", "BoltzTraP2, band interpolation and Boltzmann transport (11 atoms, 5 bands, 756 irreducible k-points): 25 s on 4 vCPUs (Intel Xeon).", "Together these used 18 vCPU-minutes."]}}